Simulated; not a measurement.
{"formula": "C4H4CuN4O6", "space_group": "Pmna", "property": "refractive index and optical absorption", "method": {"name": "r²SCAN+rVV10 by independent particles, moved to HSE06's gap, without excitons, local fields, phonons or spin–orbit coupling", "program": "dft", "known_error": "We have no test on magnets, and in our tests on 54 other crystals with direct gaps over 1.2 eV, it missed the refractive index measured below the gap by 3% on average."}, "notes": ["The onsets share the error of HSE06's gap. In our tests on nine magnetic oxides of copper, HSE06's gap was always wider than the measured one, by 1.4 eV on average.", "The remaining notes are on the crystal's structure and ground state.", "Without a U, the gap in r²SCAN+rVV10 of a compound with moments on an open d shell can be several times too narrow.", "r²SCAN+rVV10 can choose the wrong magnetic order, or give one to a crystal that really has none."], "caution": "Some of these results are doubtful; see the notes after them.", "values": {"refractive_index_at_long_wavelengths": 1.73, "electronic_permittivity": 3.0, "refractive_index_at_589_nm": 1.77, "refractive_index_at_589_nm_by_polarisation": {"along a": 1.72, "along b": 1.75, "along c": 1.83}, "birefringence_at_long_wavelengths": 0.103, "birefringence_at_589_nm": 0.11, "abbe_number": 29, "onset_of_direct_absorption_at_1_per_μm_eV": 3.82, "onset_above_band_gap_eV": 0.04, "onset_of_direct_absorption_at_10_per_μm_eV": 3.87, "direct_absorption_at_589_nm_per_μm": 0, "efficiency_of_an_ideal_solar_cell_0.5_μm_thick_by_direct_absorption_percent": 0.2}, "structure": {"cell": {"a": 6.624, "b": 5.085, "c": 11.557}, "sites": [["Cu", "2a", 0, 0, 0], ["C", "8i", 0.1045, 0.1731, 0.4357], ["O", "4h", 0, 0.0137, 0.8272], ["O", "4h", 0, 0.3309, 0.7015], ["O", "4h", 0, 0.4194, 0.886], ["N", "4e", 0.2941, 0, 0], ["N", "4h", 0, 0.2625, 0.8032], ["H", "8i", 0.19, 0.3102, 0.3836]], "relaxed_in": "r²SCAN+rVV10", "starting_structure": "a measured one from the Crystallography Open Database"}, "ground_state": {"method": "r²SCAN+rVV10", "program": "dft", "energy_above_hull_meV_per_atom": 595, "magnetic_order": "antiferromagnetic"}, "notes_on_the_results": {"notes": ["Every transition is moved up by 2.09 eV, which makes the least direct gap 3.81 eV, as in HSE06. The band gap in HSE06 is 3.79 eV, and without phonons nothing is absorbed between the two.", "The transition across r²SCAN+rVV10's least direct gap is forbidden or nearly so: its Kane energy 2|p|²/m is under 0.01 eV. The first transition at that point whose mean Kane energy is 1 eV or more lies 1.97 eV higher. But absorption is strong just above that gap, so the transition across the least direct gap doesn't describe the edge.", "Some polarisation reaches 1 per μm at 3.81 eV, and each has done so by 4.71 eV. But they don't all reach it at once until 5.38 eV. By axis, it is first reached at 3.81 eV along a, 4.70 eV along b and 4.33 eV along c.", "Up to 11 eV, the mean ε₂, smoothed, has peaks of 1.7 at 4.8 eV, 2.2 at 6.0 eV, 6.1 at 7.7 eV and 1.2 at 10.4 eV.", "The shift exceeds the gap that it corrects, so the strength of the absorption near the edge is uncertain. Where that absorption is strong, the index is uncertain too, even at long wavelengths. In a magnet one shift for all transitions is crude, and those within an ion's own shell, which colour many such crystals, are missing. Local fields would lower the index and the absorption most for light polarised perpendicular to its chains."]}, "run_times": {"this_property": ["HSE06 single point with band energies (76 atoms, 8 k-points, bands at 7 k-points, spin-polarised): 2.7 min on 32 vCPUs (AMD EPYC).", "r²SCAN+rVV10 single point with independent-particle optics, 2 runs (76 atoms, 60 k-points, spin-polarised): 3.3 min (1 k-point for the optics, 99 empty bands) and 51 min (186 empty bands) on 16 vCPUs (AMD EPYC).", "Together these used 16 vCPU-hours."]}}